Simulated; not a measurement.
{"formula": "V2Co9Pd", "space_group": "P4/mmm", "property": "orbital make-up of the electronic states", "method": {"name": "r²SCAN, with Löwdin's projections of the states", "program": "our DFT code", "known_error": "In our tests on 61 crystals, our DFT code and VASP agreed within 0.05 eV on a centre and 1 point on a share nine times in ten, but another choice of orbitals often changes a share by 10 to 60% of itself, and typically moves a centre by 0.1 eV, or by 0.3 for an early metal's d and 0.7 for a metal's p."}, "notes": ["Our DFT code projects the states on free atoms' orbitals, made orthogonal by Löwdin's method, and our own script averages over energy, so counts and shares are approximate.", "A shell's centre is the mean energy of the middle 80% of its filled states, over all its element's atoms, and its marks are the means around their 10% and 90% points. Its count includes its share of the bonds, so a formally empty shell has one too.", "Energies are from the Fermi level, and states are counted down to −12 eV, or −17 for V 3d. A shell may have gaps between its marks, so its centre is a mean and needn't be a level. Weight in a distant band can pull a mark far out, and the centre too.", "Densities of states are of both spins, and are converged to about 5%, except beside narrow peaks and in dips. Those at the Fermi level are averaged over about 0.1 eV, so beside a steep edge they take in its tail.", "The rest of the states lies in shells that aren't named, such as most elements' outer s, or in no orbital, as between the atoms. Most metals' empty p shells aren't projected on, so their neighbours' counts and shares take in part of that weight.", "The remaining notes are on the crystal's structure and ground state.", "r²SCAN puts the magnetic metals Cr, Fe and Co too low in energy beside many of their compounds, so one that has been made can seem unstable, most of all where that element is among its competing phases.", "r²SCAN can give a metal moments that are too large, or that the real one lacks, and can choose the wrong order."], "values": {"filled_shells": {"V 3d": {"electrons_per_atom": 3.9, "centre_eV": -2.8, "lower_mark_eV": -4.9, "upper_mark_eV": -0.7}, "Co 3d": {"electrons_per_atom": 7.8, "centre_eV": -2.7, "lower_mark_eV": -4.7, "upper_mark_eV": -0.9}, "Pd 4d": {"electrons_per_atom": 9.3, "centre_eV": -3.96, "lower_mark_eV": -5.8, "upper_mark_eV": -1.4}}, "states_at_the_fermi_level_per_eV_per_atom": 0.88, "mean_states_per_eV_per_atom_in_ranges_from_the_fermi_level": {"−1.5 to 0 eV": 1.07, "−0.3 to 0 eV": 0.81, "0 to 0.3 eV": 0.97, "0 to 1.5 eV": 1.38}, "shares_at_the_fermi_level_percent": {"Co 3d": 80, "V 3d": 10, "Pd 4d": 4, "the rest": 6}, "states_at_the_fermi_level_per_eV_per_atom_of_its_element": {"V 3d": 0.51, "Co 3d": 0.94, "Pd 4d": 0.41}}, "structure": {"cell": {"a": 3.582, "c": 10.648}, "sites": [["V", "2g", 0, 0, 0.3395], ["Co", "1c", 0.5, 0.5, 0], ["Co", "2e", 0, 0.5, 0.5], ["Co", "2h", 0.5, 0.5, 0.3376], ["Co", "4i", 0, 0.5, 0.173], ["Pd", "1a", 0, 0, 0]], "relaxed_in": "r²SCAN", "starting_structure": "a calculated one from the Alexandria database"}, "ground_state": {"method": "r²SCAN", "program": "our DFT code", "energy_above_hull_meV_per_atom": 109, "magnetic_order": "ferrimagnetic"}, "notes_on_the_results": {"notes": ["Within 1.5 eV of the Fermi level the density of states, per eV and atom and averaged over about 0.1 eV, is highest (2.05) at +0.95 eV. Within 1.5 eV of the Fermi level it is lowest (0.73) at −0.40 eV."]}, "run_times": {"this_property": ["Our DFT code, r²SCAN single point with density of states (12 atoms, 400 k-points, 2,268-point k-mesh for the density of states, spin-polarised): 2.3 min on 16 vCPUs (Intel Xeon)."]}}